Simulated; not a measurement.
{"formula": "Dy2O3", "space_group": "Ia-3", "property": "point defect", "of": {"defect": "As on O's site"}, "method": {"name": "r²SCAN supercell at one k-point, searched from several starting structures in PBEsol, corrected for its size, and set against HSE06's band edges, with the energies of the states that are stable or nearly so from a larger supercell of 160 atoms", "program": "VASP 6.6.1, with our DFT code for the band edges and the permittivity, and pydefect 0.10.1 for the correction", "known_error": "This sort of defect wasn't checked systematically, but donors' levels deeper than 0.1 eV were 0.4 eV from measured ones on average, and anion vacancies' 0.6 eV; formation energies were 0.5 eV off for Schottky and Frenkel pairs, nearly all in halides, and a like calculation of neutral oxygen vacancies was 0.8 eV off; those tests had no larger supercell."}, "notes": ["Aligned by the mean electrostatic potential, HSE06's valence-band top lies 0.71 eV below r²SCAN's, and its conduction-band bottom 0.25 eV above r²SCAN's, whose gap is 4.52 eV with the supercell's settings. The 4f electrons of Dy are held in the core, so any band edge, level or trapping that they would bring is left out. Unless it is said below, a deep level stays put while those edges move, so its depth changes by that edge's shift.", "The remaining notes are on the crystal's structure and ground state.", "Dy is calculated as trivalent, with its 4f electrons held in the core, so their moment and levels are left out. Its PAW file is pslibrary's, regenerated with an added f projector that was set by agreement with VASP.", "The gap in r²SCAN is usually too narrow, but the 4f levels that are left out, above all Pr's and Tb's, can really lie inside a wide gap, and make the real one narrower still."], "caution": "The crystal's structure or ground state is in some doubt; see the notes after the results.", "values": {"host_band_gap_eV": 5.48, "stable_charges": [3, 1, -1], "further_charges_may_be_stable": true, "transition_levels": [{"charges": "+3/+1", "above_valence_band_eV": 2.0, "below_conduction_band_eV": 3.49}, {"charges": "+1/-1", "above_valence_band_eV": 3.38, "below_conduction_band_eV": 2.1}], "formation_energy_with_fermi_level_at_valence_band_top_eV": {"+3": -3.52, "+2": -1.34, "+1": 0.48, "0": 3.87, "-1": 7.23}, "formation_energy_with_fermi_level_in_mid_gap_eV": 3.22, "growth_for_these_energies": {"favours_the_defect": "most", "chemical_potentials_from_elements_at_0_K_eV": {"As": -0.01, "O": -4.1}, "in_equilibrium_with": ["solid DyAs from the Materials Project", "solid DyAsO (structure by analogy)"]}, "capture_of_a_carrier": {"charge_before": -1, "captures": "hole", "zero_phonon_line_eV": 3.36, "relaxation_energy_eV": 0.98, "mean_phonon_energy_meV": 49, "huang_rhys_factor": 20.1, "classical_barrier_to_nonradiative_capture_eV": 1.46, "emission_peak_if_radiative_eV": 2.39, "emission_width_at_300_K_eV": 0.6}}, "structure": {"cell": {"a": 10.598}, "sites": [["Dy", "8a", 0, 0, 0], ["Dy", "24d", 0.2825, 0, 0.25], ["O", "48e", 0.0986, 0.141, 0.6295]], "relaxed_in": "r²SCAN", "starting_structure": "a calculated one from the Materials Project"}, "ground_state": {"method": "r²SCAN", "program": "our DFT code", "energy_above_hull_meV_per_atom": 0, "magnetic_order_without_4f_moments": "none"}, "notes_on_the_results": {"notes": ["Charges from +3 to −1 were calculated, in a supercell of 80 atoms whose images lie 10.6 Å apart. There, at one mean-value k-point, away from Γ, VASP relaxed 40 defect structures with PBEsol, and then, with r²SCAN, the best at each charge that the defect held. A relaxation stops, often at its first step in the second functional, once it is predicted to gain under 4 meV more in the first or 8 meV in the second, and that gain is counted. One that runs out of steps may have up to 50 meV left. The size correction (after Kumagai and Oba) uses a static permittivity of 12.8.", "With r²SCAN, VASP also relaxed the states that are stable or nearly so in a larger supercell, of 160 atoms whose images lie 15.0 Å apart, and corrected them likewise. That changed their energies by +0.10 eV at +3, +0.03 eV at +2, −0.03 eV at +1, −0.06 eV at 0 and −0.06 eV at −1. The results include those changes, while the structures, the relaxation that follows a capture and any other state's energy are the first cell's. Counting from the valence-band top, the first cell alone gave (+3/+1) at 2.06 eV; (+1/−1) at 3.39 eV.", "The level (+3/+1) takes more than one electron at once (negative U), and there the charge +2 lies 0.18 eV higher. The level (+1/−1) takes more than one electron at once, but there the charge 0 lies 0.02 eV higher, so near that a negative U isn't shown.", "At a charge of −1, it has 4 Dy at 2.53 to 2.91 Å and 2 O at 2.79 to 3.07 Å, where O had 4 Dy at 2.25 to 2.33 Å and 1 O at 2.92 Å, and lies 0.7 Å off the site. At a charge of +1, it has 1 O at 1.93 Å, where O had 4 Dy at 2.25 to 2.33 Å (of which 4 Dy are now 2.63 to 3.74 Å away), and lies 1.4 Å off the site. At a charge of +3, it has 2 O at 1.86 Å, where O had 4 Dy at 2.25 to 2.33 Å (of which 4 Dy are now 2.82 to 4.61 Å away), and lies 2.2 Å off the site.", "At a charge of −1 the defect can capture a hole from the valence-band top, which frees 3.36 eV. The atoms then move, by 4.0 amu^½ Å in mass-weighted distance, and give 0.98 eV to phonons, so the emission peaks at 2.39 eV. Of that relaxation, 0.32 eV is the correction for the cell's size, mostly for the ions' polarisation beyond it. The motion and its forces are only those within the cell. By the forces that set off that motion, the phonons' mean energy is 49 meV, and so the Huang–Rhys factor is 20. That makes the band 0.51 eV wide at half its height in the cold, and 0.60 eV at 300 K. The two states' parabolas cross 1.5 eV up, which is the classical barrier to capture without light. Any error in HSE06's gap passes into these energies. This capture is at the level (0/−1), 3.36 eV above the valence-band top and 2.12 eV below the conduction-band bottom. That isn't among the levels above, since the state at a charge of 0 misses being stable by 0.02 eV where it comes nearest. In that state, with one unpaired electron and 60% of the atoms' spin on one As and one O, it has 1 O at 2.37 Å and 3 Dy at 2.56 to 2.70 Å, where O had 4 Dy at 2.25 to 2.33 Å (of which 1 Dy is now 3.27 Å away), and lies 1.0 Å off the site. Stiff modes rule the phonons' mean energy, so the Huang–Rhys factor is a lower bound. The hole is taken from its band's edge, though by this method it first traps itself in this crystal, by 0.48 eV, which would lower the zero-phonon line by as much. In our tests in GaN, this method's emission peaks were 0.15 to 0.9 eV too low.", "O₂ is taken as no richer than at 1000 K and 1 bar, and all else is at 0 K. With the Fermi level less than 1.17 eV above the valence-band top its energy is below zero, so it would form until it had pushed the Fermi level back.", "No charge more positive than +3 was calculated, though it may reach one, so a level may be missing, and the formation energy too high. At a charge of +3 it has moved so far that it is really an interstitial beside a vacancy. Only the nearest neighbours are listed, so longer bonds may be left out. HSE06 often makes so wide a gap too narrow, by a few tenths of an eV or, in the widest, by over 2 eV, so levels may lie further from one edge or both than is given, and one just inside the true gap may be missed. The edges' error also passes into the formation energies of charged states, and of those with a shallow or localised carrier.", "The functionals r²SCAN, HSE06 and DD-RSH-CAM agree that this defect can turn positive (a donor level) or negative (an acceptor level), and that it is stable at a charge of +3, +1 and −1. A level counts here however deep it is, and needn't dope the crystal. Further charges may be stable in each. Of the levels that can be compared, (+3/+1) differs most: r²SCAN, HSE06 and DD-RSH-CAM put it 36%, 38% and 46% of the way up their gaps, and differ by 10% of the gap. These results aren't independent: each hybrid starts from r²SCAN's structures and spins and tries no other charge, and r²SCAN takes HSE06's band edges.", "The remaining notes are on the crystal's structure and ground state.", "Only estimates put some other structures of this formula higher, so one may still be lower. They rest partly on a stored DFT result in VASP's r²SCAN+rVV10, shifted by a fit to the scale of our DFT code's r²SCAN, and partly on a structure that a learned potential relaxed, and DFT didn't."]}, "run_times": {"this_property": ["Our DFT code, r²SCAN single point (40 atoms, 3×3×3 k-mesh): 10 s on 4 vCPUs (AMD EPYC).", "Our DFT code, HSE06 single point with band energies (40 atoms, 2×2×2 k-mesh, bands at 2 k-points): 2.6 min on 16 vCPUs (AMD EPYC).", "Our DFT code, r²SCAN single point with band energies (40 atoms, 32 k-points, bands at 4 k-points): 18 s on 4 vCPUs (AMD EPYC).", "Our DFT code, r²SCAN DFPT Γ-point phonons, permittivity and Born charges with their ground state (40 atoms, 3×3×3 k-mesh): 9.3 min on 16 vCPUs (AMD EPYC).", "pydefect, finite-size charge corrections, 46 runs: 2 to 4 s each on 4 vCPUs (AMD EPYC), summing to 1.7 min.", "Its runs, timed or not, include those on the perfect crystal, and any on an element, but not those behind its hull of competing phases."]}}